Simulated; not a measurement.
{"formula": "Gd", "space_group": "P6_3/mmc", "property": "relaxed structure and ground state", "method": {"name": "BEEF-vdW", "program": "VASP 6.6.1", "in_general": "The crystal is relaxed with density functional theory in VASP, a plane-wave PAW code, using BEEF-vdW, a nonlocal van der Waals functional that was trained on molecules, solids and surfaces, with spin. DFT starts from a learned potential's guess (PET-MAD or PET-OMat) where that lies near the starting structure, and from the starting structure too where the guess goes far. A few collinear magnetic orders are tried wherever a moment survives, and the relaxation keeps the starting symmetry unless such an order lowers it. All this is at 0 K, for perfectly ordered crystals, without zero-point energy, spin–orbit coupling or a Hubbard U. VASP gives the energies, forces and stresses, and our own optimiser moves the atoms and the cell, with the stress corrected for the finite cutoff."}, "caution": "Some of these results are doubtful; see the notes after them.", "values": {"volume_Å3_per_atom": 33.73, "density_g_per_cm3": 7.74, "formation_energy_eV_per_atom": 0.0, "band_gap_eV": 0.0, "magnetic_order": "antiferromagnetic", "net_spin_moment_μB_per_formula_unit": 0.0, "largest_atomic_spin_moment_μB": 7.23}, "structure": {"cell": {"a": 3.646, "c": 5.858}, "sites": [["Gd", "2c", "1/3", "2/3", 0.25]], "relaxed_in": "BEEF-vdW", "starting_structure": "a measured one from the Crystallography Open Database", "before_relaxation": {"space_group": "P6_3/mmc", "cell": {"a": 3.636, "c": 5.783}, "sites": [["Gd", "2c", "1/3", "2/3", 0.25]]}}, "measured": ["Measured at an unlisted temperature: a = 3.636 Å and c = 5.783 Å (Spedding et al., Acta Crystallographica, 1956; COD 9010991). The relaxed volume is 1.9% larger."], "notes_on_the_results": {"notes": ["Relaxed Gd: space group P6_3/mmc, 2 atoms in the primitive cell, 33.73 Å³ per atom, 7.74 g/cm³", "Neighbours: Gd has 12 Gd (6 at 3.61 and 6 at 3.65 Å) [anticuboctahedron].", "Formation energy: 0.000 eV per atom, from hcp Gd (space group P6_3/mmc, antiferromagnetic in BEEF-vdW, unlike the real metal).", "Magnetism: undecided, since the lowest states are too close to rank with confidence. One has a net moment of 7.7 μB per formula unit, and the results here are for another, which is antiferromagnetic, with no net moment. Spins are opposed in all of the Gd–Gd pairs at 3.61 Å and in none at 3.65 Å. The spins form alternating (001) layers, 2.9 Å apart. The moments within atomic spheres, whose radii are about 0.4 of each atom's shortest bond and so grow with it, are Gd ±7.23 μB.", "This is the lowest state found from eight collinear starts. On the structure relaxed from parallel spins, rougher runs with fewer k-points give the states these energies in meV per Gd, by the share of Gd–Gd pairs that are opposed: this order (all at 3.63 Å, none at 3.67 Å, all at 6.33 Å and none at 6.36 Å), −0.2; parallel, 0; half at 3.63 Å, none at 3.67 Å, half at 6.33 Å and none at 6.36 Å, +3.4; half at 3.63 Å, 2/3 at 3.67 Å, half at 6.33 Å and 1/3 at 6.36 Å, +10.6. With each relaxed and with the full k-points, this state lies 1.9 meV per Gd below parallel spins. The list leaves out further states, from +13.0 up.", "Band gap (BEEF-vdW): none, so it is a metal. The density of states at the Fermi level, averaged over about 0.1 eV, is 1.83 per eV per atom."]}, "run_times": {"this_calculation": ["VASP, BEEF-vdW single point, 13 runs (spin-polarised, light settings): from 26 s (2 atoms, 100 k-points) to 8.4 min (8 atoms, 288 k-points) on 16 vCPUs, summing to 33 min.", "The learned potential PET-OMat, finite-difference Hessian to precondition DFT's relaxation, 4 runs (2 atoms): 8 to 12 s each on 4 vCPUs (AMD EPYC), summing to 41 s.", "VASP, BEEF-vdW relaxation, 4 runs (2 atoms, spin-polarised): from 1.9 min (847 k-points, 3 steps) to 9.2 min (2,025 k-points, 4 steps) on 16 vCPUs, summing to 20 min.", "VASP, BEEF-vdW single point with band energies (2 atoms, 2,025 k-points, bands at 155 k-points, spin-polarised): 2.4 min on 16 vCPUs (AMD EPYC).", "Together these used 15 vCPU-hours."]}}